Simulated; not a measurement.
{"formula": "KPbTbBr6", "space_group": "P-31c", "property": "band gap", "method": {"name": "HSE06, without phonons or spin–orbit coupling, but for the values that name the coupling", "program": "Our DFT code (and our DFT code for the ground state's spin–orbit coupling)", "known_error": "In our tests on ten halides of Tl or Pb, HSE06 without spin–orbit coupling missed the measured gap by 0.3 eV on average, either way."}, "notes": ["HSE06's band edges were sought on its k-mesh, at points where the ground state's bands lie at or near their edges, and where its own levels pointed to a narrower gap. So a place that symmetry doesn't fix is usually taken from those bands, and is only rough.", "Real 4f levels can lie within the gap, and absorb light below it.", "In our tests on five halides of Tl or Pb, HSE06's gap with the coupling was 0.4 to 1.0 eV narrower than the measured one.", "Coordinates of k are in the reciprocal axes of the conventional cell.", "The remaining notes are on the crystal's structure and ground state.", "Tb is calculated as trivalent, with its 4f electrons held in the core, so their moment and levels are left out. Its PAW file is pslibrary's, regenerated with an added f projector that was set by agreement with VASP."], "values": {"band_gap_eV": 5.01, "gap_type": "indirect", "valence_top_at": "near k = (0.36, −0.18, 0.11)", "conduction_bottom_at": "Γ", "least_direct_gap_eV": 5.15, "least_direct_gap_at": "near k = (0.36, −0.18, 0.11)", "band_gap_with_spin_orbit_eV": 4.16, "least_direct_gap_with_spin_orbit_eV": 4.23}, "structure": {"cell": {"a": 7.546, "c": 13.395}, "sites": [["K", "2b", 0, 0, 0], ["Pb", "2c", "1/3", "2/3", 0.25], ["Tb", "2d", "2/3", "1/3", 0.25], ["Br", "12i", 0.0215, 0.374, 0.6282]], "relaxed_in": "r²SCAN+rVV10", "starting_structure": "a calculated one from the Alexandria database"}, "ground_state": {"method": "r²SCAN+rVV10", "program": "Our DFT code, and our DFT code for spin–orbit coupling", "energy_above_hull_meV_per_atom": 31, "band_gap_eV": 4.5, "band_gap_with_spin_orbit_eV": 3.65, "magnetic_order_without_4f_moments": "none"}, "notes_on_the_results": {"notes": ["The gap with spin–orbit coupling is HSE06's, less the 0.85 eV that the coupling takes from the gap in r²SCAN+rVV10 on this structure. That is only an estimate. The least direct gap with it is estimated in the same way. HSE06 itself wasn't run with the coupling, which the build that ran it can't add with 4f electrons in the core.", "The remaining notes are on the crystal's structure and ground state.", "The earlier builds can't add it with PAW files that hold 4f electrons in the core. The two runs' gaps are 3.65 eV with the coupling and 4.50 eV without it, and the gap that is given adds that change to the ground state's own."]}, "run_times": {"this_property": ["Our DFT code, HSE06 single point with band energies (18 atoms, 12 k-points, bands at 5 k-points): 3.4 min on 16 vCPUs (Intel Xeon)."]}}